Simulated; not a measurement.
{"title": "Selective deposition: AlCl₃ [aluminium trichloride] on a layer of the inhibitor SiMe₃(NMe₂) [(dimethylamino)trimethylsilane] on methylated amorphous SiO₂ (a model of SiOCH), with 2.8 Si–CH₃ and 1.4 OH per nm²", "layer": {"each_molecule_binds_by": "SiMe₃(NMe₂) + H* → SiC₃H₉* + C₂H₇N", "molecules_in_the_full_cell": 1, "molecules_per_nm2": 0.7, "note": "The layer is taken as given here, whether or not it would form and last at a process's temperature."}, "notation": "A star marks what is bound to the surface, and an inhibitor's group is written as its formula in square brackets.", "series": [{"series": "Selective deposition: AlCl₃ [aluminium trichloride] on a layer of SiMe₃(NMe₂) [(dimethylamino)trimethylsilane] on each surface", "what_changes": "the surface"}, {"series": "Selective deposition: each precursor on a layer of SiMe₃(NMe₂) [(dimethylamino)trimethylsilane] on methylated amorphous SiO₂ (a model of SiOCH), with 2.8 Si–CH₃ and 1.4 OH per nm²", "what_changes": "the precursor"}, {"series": "Selective deposition: AlCl₃ [aluminium trichloride] on a layer of each inhibitor on methylated amorphous SiO₂ (a model of SiOCH), with 2.8 Si–CH₃ and 1.4 OH per nm²", "what_changes": "the inhibitor"}], "method": {"slab": "The slab was cut from a glass that the learned potential PET-MAD-S 1.6 quenched from the melt, and that r²SCAN+rVV10 relaxed to zero stress. Its lower part is held, and the cut bonds there are capped with H or OH. That potential chose which silanols to condense, and CH₃ then took the place of four of the six OH that were left. One OH lies in the open, and the other is sheltered, on a Si that also bears a CH₃. r²SCAN+rVV10 relaxed that, and found none of a learned potential's annealed forms lower. Learned potentials proposed the layer's packing. For this record DFT relaxed all but the 34 held atoms of the slab's 121 (Si₃₀C₇H₂₈O₅₆), in a periodic cell of 12.05 by 12.04 Å at 91° (1.45 nm²) that is 25 Å high.", "dft": "Plane-wave PAW DFT, with a cutoff of 540 eV (around which the plane waves fade out), the Γ point alone, Gaussian smearing of 0.01 eV and a dipole correction. Each gas is one molecule in a box, at the same cutoff. Structures were converged on r²SCAN+rVV10's own forces, to 0.05 eV/Å, or at worst 0.1, unless a doubt says otherwise, by our optimiser, in which a learned potential only chooses the next point. Each energy is then a single point with a search for lower electronic states, magnetic ones included. The values in HSE06-D3(BJ), optB88-vdW, rev-vdW-DF2 and ωB97M-V are such single points on r²SCAN+rVV10's structures, and not those methods' own minima or saddles.", "search": "The structures were proposed by the potential PET-MAD (PET-MAD-S 1.6, learned from r²SCAN without spin), with D3(BJ) added. For binding, the whole precursor was dropped on the layer from up to 32 starts, and the lowest were briefly annealed with the layer. A reaction's own start counts as bound too, unless the potential's way in to it has a hump that would hinder it. A lower start behind such a hump is noted, or listed as a reaction if it binds by over 1.8 eV. Each search's energies count from the lowest, in DFT, of a few forms of the layer alone, among them any lower one that it had itself made. These reactions were searched, unless a note says otherwise: the sort that is fastest on the clean face and up to two others, at the roomiest places that the layer leaves, and the likeliest of a few sorts of attack on the inhibitor. For each, the precursor was lowered into the layer from up to 32 starts, held with its bonds half made, and annealed. The lowest structures were climbed to saddles, or scanned along those bonds. Where the top was low, the precursor was also drawn back out by stages, to look for a higher point on its way in. DFT then converged the best path's top and its products, but didn't follow the path between them. A saddle has a negative curvature in DFT along the reacting bonds, and may have soft unstable motions besides. Where none was reached, the top is a structure that springs held, without the springs' energy, which can lie above or below the true saddle. Where the way in has a top too, the values are for the one whose free energy at 500 K is estimated to be higher, and each rate takes whichever is higher by its own method and temperature. A second learned potential also annealed some of the best structures, and its structure is used where DFT found that clearly lower. A lower pose or path, or another reaction altogether, may exist.", "states": "All of these are r²SCAN+rVV10's, unless a key names another method. An atom's number is its place in the cell, and a bonded neighbour is any atom within about 1.3 times the sum of the covalent radii, which at a saddle can be a mere contact. Energies count from the surface before the step, with any arriving gas far away. A slab's gap and edges are those of the whole thin slab at its k-points, surface states and underside included, so they aren't the material's own. The dipole is the whole cell's, and is positive where its positive end is on top. The room above a site is the mean distance to the inhibitors' nearest heavy atom from points 1.5, 3 and 4.5 Å above it, each counted up to 6 Å. Positions are those of the precursor and the atoms that hold it, with the vacuum along +z.", "rates": "Rates are by transition-state theory, from each named method's energies on r²SCAN+rVV10's structures, with a value for each temperature. The spread is the range of the methods' logarithms. rev-vdW-DF2 and optB88-vdW are close kin, so their agreement shows little. Gases are ideal, with their translation, rigid rotation, symmetry number and spin. Calculated vibrations are r²SCAN+rVV10's harmonic ones, of the whole molecule and of the surface's light atoms that it engages. A small imaginary one counts as real, and any under 50 cm⁻¹ is raised to that. Vibrations from the clean face are r²SCAN+rVV10's harmonic ones for the same sort of state without the inhibitor, so they leave out any entropy that crowding takes. Estimated vibrations come from a rule of ours, which turns a gas's rigid motions into soft vibrations and is fitted to calculated ones, so their prefactors are only typical ones. On 919 calculated states, most of them outside that fit, it misses the free energy's thermal part by 12% on average (about 13-fold in a rate at 280 °C), and by far more with bulky ligands, so it's shifted to match a like calculated state where there is one. Every site is taken to cover 0.2 nm², to match the calculated one, to ignore its neighbours and to trap each molecule that strikes it while it's empty. Desorption follows from that by detailed balance. “At once” marks a constant over kT/h, about 10¹³ s⁻¹, where this theory fails and no spread is given. A reaction's rate is how fast an unreacted site is converted for good, if that were its only reaction. A product can fall back until its by-product leaves, or until a further step uses it up, which is assumed to take a second. Only the time that a site spends unreacted is counted, so a rate can exceed that step's. The rate includes the wait for a molecule, so it can't exceed the collisions, and methods that all reach that limit may still differ on the barrier. Tunnelling, other conformers and a weakly bound molecule's free gliding are left out, so the spread isn't the whole error. These are single steps on an ideal face, and not rates of growth."}, "known_errors": ["This method's transition states missed our check against measurements: r²SCAN+rVV10 put 18 of 19, mostly of small molecules on silicon and metals, lower against the gas than experiments do, and was off by 0.38 eV on average (76% of their mean size, or 3.7 decades in a rate at 250 °C), and rev-vdW-DF2 by 0.30 eV (59%). A second check judged r²SCAN+rVV10's mean errors by pass marks that we fixed beforehand. Its measurements are mostly of small molecules, and its desorptions mostly of weakly bound ones, near 200 K. The 55 free-energy barriers to desorption from metals were 22% off, mostly too high, which passes, but is no better than guessing one value for all (rev-vdW-DF2 was 30% off, mostly too low, and misses). Without Au and Ag r²SCAN+rVV10's error is 32%, which would miss. The 31 on bare oxides and graphite were 18% off, which passes (rev-vdW-DF2 was 29% off, and misses). The 20 prefactors of desorption were 1.5 decades off, mostly too high, which only just passes, but is no better than guessing one value for all. The 16 free-energy barriers to a first reaction on metals were 26% off, mostly too low, which misses (rev-vdW-DF2 was 26% off, mostly too low, and misses). The 14 free-energy barriers to a layer's decomposition on metals were 51% off, mostly too high, which misses, and is no better than guessing one value for all (rev-vdW-DF2 was 50% off, and misses). The worst was four times too high, in a perfect layer that left its fragments no free site, and 3 more layers gave no value. The 10 chances that a precursor reacts at a collision were 4.2 decades off, too high in 8, which misses, and is no better than guessing one value for all (rev-vdW-DF2 was 4.0 decades off, too high in 8, and misses). About half of those references are our estimates from the dose that saturates a face, whereas the calculation is for its best site. The 12 chances that H₂ or CH₄ reacts at a collision with a metal were 1.6 decades off, too high in 12, which passes (rev-vdW-DF2 was 1.0 decades off, too high in 10, and passes). The 43 full layers' densities were 27% off, which misses. On metals the outcome was right for 42 of 43 molecules that react on heating, and 18 of 27 that leave whole, which misses. Another 5 of its slowest cases hadn't ended. No rate was checked for a precursor of Mo, Ru or Hf, on a native oxide, or for any precursor on a layer.", "The layer is one packing in a small periodic cell, on an ideal slab, and a missing molecule repeats in every cell. A real layer has a range of gaps, and boundaries and dirt, and can spread aside to make room. A co-reactant can also change it, as by hydrolysing a silane's remaining ligands. So these numbers don't say whether a real film grows. No barrier in a layer has been checked against a measurement.", "Forty cases on layers were searched again, from another seed and with twice the effort. In r²SCAN+rVV10, 76 bound states moved by 0.06 eV on average (5% of the binding), and three were lower by 0.2 to 0.9 eV. 126 reactions' tops moved by 0.15 eV (13% of their mean distance from the gas's level): 12 were lower by 0.2 to 1.3 eV, and 14 higher by 0.2 to 1.0. So the fastest rate at 250 °C moved over a hundredfold on 17 of 75 faces. Both searches share their potentials and their rules for sites, and can miss the same path.", "Outside the rates, energies are electronic ones, extrapolated to no smearing, with no zero-point, thermal or entropy terms and no spin–orbit coupling. They hold for this slab and coverage, and the slab's size wasn't varied for this case.", "These are calculated steps on ideal slabs, and no forecast of whether or where a film grows, even where the methods agree. A rule that we built on such steps called 22 of 50 published cases of selective deposition rightly (44%), where always saying “no selectivity” gets 25.", "The SiOCH slab may not be in its lowest form. "], "doubts": ["This is one patch of 1.5 nm² of one glass, whose sites differ from each other and from other patches'. It has strained small rings, and hollows about 5 Å deep. Its methyls are all on top, where a real low-k film also has them inside, and often pores."], "on_the_full_layer": {"the_layer_alone": {"room_above_the_roomiest_site_Å": 6.0, "gap_eV": {"r²SCAN+rVV10": 5.81, "HSE06-D3(BJ)": 6.68}, "band_edges_from_the_vacuum_eV": {"r²SCAN+rVV10": {"highest_filled": -7.05, "lowest_empty": -1.24}, "HSE06-D3(BJ)": {"highest_filled": -7.72, "lowest_empty": -1.04}}, "dipole_e_Å": 0.0}, "binding": {"value": {"quantity": "adsorption energy of the whole precursor, which is negative where it binds", "eV": {"r²SCAN+rVV10": -1.21, "HSE06-D3(BJ)": -1.24, "optB88-vdW": -1.21, "rev-vdW-DF2": -1.04, "ωB97M-V": -1.26}, "agreement": "The slab's 5 methods with dispersion agree on the sign, and span 0.22 eV, or 18% of r²SCAN+rVV10's value."}, "held_by": "bonding of its Al to the face's O", "shortest_distances_Å": {"its Al to the face's O": 1.93}, "height_of_its_Al_above_the_undisturbed_layer's_highest_heavy_atom_Å": -1.5, "bader_charge_of_the_bound_molecule_e": 0.01}, "reactions": [{"sort": "exchange of its Cl with the face's O–H", "equation": "O–H* + AlCl₃ → O–AlCl₂* + HCl"}, {"sort": "an attack across the Si–O bond that anchors the inhibitor", "equation": "O–[C₃H₉Si]* + AlCl₃ → O–AlCl₂* + [C₃H₉Si]Cl", "outcome": "DFT converged a saddle, which in the learned potential leads from the whole precursor to the products. On the way in between the inhibitors, the potential found no hump that lay above both its own top of the reaction and a level 1.1 eV under the gas.", "values": [{"quantity": "energy of the saddle, from the layer and the gas apart", "eV": {"r²SCAN+rVV10": 0.11, "HSE06-D3(BJ)": 0.12, "optB88-vdW": 0.03, "rev-vdW-DF2": 0.21, "ωB97M-V": 0.04}, "agreement": "The slab's 5 methods with dispersion agree on the sign, and span 0.18 eV, or 164% of r²SCAN+rVV10's value."}, {"quantity": "barrier, from the bound precursor to the saddle", "eV": {"r²SCAN+rVV10": 1.32, "HSE06-D3(BJ)": 1.37, "optB88-vdW": 1.23, "rev-vdW-DF2": 1.25, "ωB97M-V": 1.3}, "agreement": "The slab's 5 methods with dispersion span 0.14 eV, or 11% of r²SCAN+rVV10's value."}, {"quantity": "reaction energy with all the products on the surface, from the layer and the gas apart", "eV": {"r²SCAN+rVV10": -1.05, "HSE06-D3(BJ)": -1.13, "optB88-vdW": -1.14, "rev-vdW-DF2": -0.97, "ωB97M-V": -1.05}, "agreement": "The slab's 5 methods with dispersion agree on the sign, and span 0.17 eV, or 16% of r²SCAN+rVV10's value."}, {"quantity": "reaction energy with its last product in the gas, from the layer and the gas apart", "eV": {"r²SCAN+rVV10": 0.03, "HSE06-D3(BJ)": 0.06, "optB88-vdW": 0.08, "rev-vdW-DF2": 0.05, "ωB97M-V": 0.05}, "agreement": "The slab's 5 methods with dispersion agree on the sign, and span 0.05 eV."}], "states": [{"state": "the reaction's top", "energy_eV": 0.11, "lengths_Å": {"Si109–Cl123": 2.61, "Al122–O106": 1.8, "Si109–O106": 2.34, "Al122–Cl123": 2.17}, "height_of_its_Al_above_the_undisturbed_layer's_highest_heavy_atom_Å": -0.9, "bonded_neighbours_Å": {"O106": "Si71 1.65, Al122 1.80", "Si109": "C110 1.84, C114 1.84, C118 1.86, Cl123 2.61", "Al122": "O106 1.80, Cl125 2.11, Cl124 2.11, Cl123 2.17", "Cl123": "Al122 2.17, Si109 2.61"}, "bader_charges_e": {"O106": -1.67, "Si109": 2.85, "Al122": 2.5, "Cl123": -0.78}, "gap_eV": {"r²SCAN+rVV10": 5.1, "HSE06-D3(BJ)": 5.95}, "dipole_e_Å": -0.38}, {"state": "the products on the surface", "energy_eV": -1.05, "lengths_Å": {"Si109–Cl123": 2.2, "Al122–O106": 1.7, "Si109–O106": 4.01, "Al122–Cl123": 2.34}, "height_of_its_Al_above_the_undisturbed_layer's_highest_heavy_atom_Å": -0.9, "bonded_neighbours_Å": {"O106": "Si71 1.59, Al122 1.70", "Si109": "C114 1.84, C110 1.84, C118 1.85, Cl123 2.20", "Al122": "O106 1.70, Cl125 2.10, Cl124 2.11, Cl123 2.34", "Cl123": "Si109 2.20, Al122 2.34"}, "bader_charges_e": {"O106": -1.69, "Si109": 2.92, "Al122": 2.51, "Cl123": -0.82}, "gap_eV": {"r²SCAN+rVV10": 6.05, "HSE06-D3(BJ)": 6.92}, "dipole_e_Å": -0.2}, {"state": "the surface without what leaves", "energy_eV": 0.03, "lengths_Å": {"Al122–O106": 1.67}, "height_of_its_Al_above_the_undisturbed_layer's_highest_heavy_atom_Å": -1.7, "bonded_neighbours_Å": {"O106": "Si71 1.60, Al122 1.67", "Al122": "O106 1.67, Cl124 2.07, Cl125 2.07"}, "bader_charges_e": {"O106": -1.69, "Al122": 2.49}, "gap_eV": {"r²SCAN+rVV10": 6.14, "HSE06-D3(BJ)": 7.11}, "dipole_e_Å": -0.25}], "positions_Å": {"the reaction's top": "Si71 10.25 0.73 14.55; O106 10.95 0.79 16.04; Si109 13.05 1.42 16.87; C110 13.84 -0.22 17.11; C114 13.31 2.03 15.15; C118 13.64 2.78 18.00; Al122 10.25 -0.11 17.44; Cl123 11.45 0.99 18.88; Cl124 8.22 0.17 17.94; Cl125 10.75 -2.15 17.28"}}], "rates": {"celsius": [150, 250, 350], "gas_pressure_Pa": 10, "log10_collisions_with_a_site_per_second": [4.3, 4.3, 4.3], "the_whole_molecule": {"vibrations": "estimated", "entropy_of_adsorption_J_per_mol_K_at_250_C_and_1_bar": -190, "desorption": {"log10_prefactor_per_second_at_250_C": 18.0, "arrhenius_activation_energy_eV_at_250_C": {"r²SCAN+rVV10": 1.15, "rev-vdW-DF2": 0.98, "optB88-vdW": 1.14, "HSE06-D3(BJ)": 1.18, "ωB97M-V": 1.2}, "log10_rate_constant_per_second": {"r²SCAN+rVV10": [4.3, 7.0, 8.7], "rev-vdW-DF2": [6.3, 8.6, 10.1], "optB88-vdW": [4.3, 7.0, 8.7], "HSE06-D3(BJ)": [3.9, 6.6, 8.4], "ωB97M-V": [3.7, 6.4, 8.3], "spread": [2.6, 2.2, 1.8]}}, "log10_share_of_sites_taken_if_it_did_not_react": {"r²SCAN+rVV10": [-0.3, -2.7, -4.5], "rev-vdW-DF2": [-2.0, -4.3, -5.8], "optB88-vdW": [-0.3, -2.7, -4.5], "HSE06-D3(BJ)": [-0.1, -2.3, -4.2], "ωB97M-V": [-0.1, -2.1, -4.0], "spread": [1.9, 2.2, 1.8]}}, "reactions": [{"equation": "O–H* + AlCl₃ → O–AlCl₂* + HCl"}, {"equation": "O–[C₃H₉Si]* + AlCl₃ → O–AlCl₂* + [C₃H₉Si]Cl, where the inhibitor's group is in square brackets", "vibrations": "calculated and estimated", "over_its_transition_state_from_the_bound_molecule": {"log10_prefactor_per_second_at_250_C": 13.1, "arrhenius_activation_energy_eV_at_250_C": {"r²SCAN+rVV10": 1.37, "rev-vdW-DF2": 1.29, "optB88-vdW": 1.28, "HSE06-D3(BJ)": 1.41, "ωB97M-V": 1.35}, "log10_rate_constant_per_second": {"r²SCAN+rVV10": [-3.2, -0.1, 2.0], "rev-vdW-DF2": [-2.3, 0.6, 2.6], "optB88-vdW": [-2.2, 0.7, 2.7], "HSE06-D3(BJ)": [-3.8, -0.6, 1.6], "ωB97M-V": [-3.0, 0.1, 2.2], "spread": [1.6, 1.3, 1.1]}}, "log10_reverse_rate_constant_per_second": {"r²SCAN+rVV10": [-1.3, 1.4, 3.3], "rev-vdW-DF2": [-1.5, 1.2, 3.1], "optB88-vdW": [-1.4, 1.4, 3.2], "HSE06-D3(BJ)": [-2.4, 0.5, 2.6], "ωB97M-V": [-0.5, 2.1, 3.9], "spread": [1.9, 1.6, 1.3]}, "desorption_of_its_by_product": {"log10_prefactor_per_second_at_250_C": 19.3, "arrhenius_activation_energy_eV_at_250_C": {"r²SCAN+rVV10": 1.02, "rev-vdW-DF2": 0.96, "optB88-vdW": 1.16, "HSE06-D3(BJ)": 1.12, "ωB97M-V": 1.04}, "log10_rate_constant_per_second": {"r²SCAN+rVV10": [7.2, 9.5, 11.1], "rev-vdW-DF2": [7.8, 10.0, 11.5], "optB88-vdW": [5.4, 8.1, 9.9], "HSE06-D3(BJ)": [5.9, 8.5, 10.2], "ωB97M-V": [6.9, 9.3, 10.9], "spread": [2.4, 1.9, 1.6]}}, "log10_chance_that_a_colliding_molecule_reacts_before_it_leaves": {"r²SCAN+rVV10": [-7.5, -7.0, -6.7], "rev-vdW-DF2": [-8.7, -8.0, -7.5], "optB88-vdW": [-6.5, -6.2, -6.0], "HSE06-D3(BJ)": [-7.7, -7.2, -6.8], "ωB97M-V": [-6.7, -6.4, -6.1], "spread": [2.2, 1.8, 1.5]}, "log10_rate_per_site_per_second_if_it_were_the_only_reaction": {"r²SCAN+rVV10": [-3.5, -2.7, -2.4], "rev-vdW-DF2": [-4.3, -3.7, -3.2], "optB88-vdW": [-2.5, -1.9, -1.7], "HSE06-D3(BJ)": [-3.9, -2.9, -2.5], "ωB97M-V": [-3.1, -2.1, -1.9], "spread": [1.8, 1.8, 1.5]}}]}}, "run_times": ["annealing of the layer with the learned potential PET-MAD and D3(BJ) (121 atoms): 353 s on 16 vCPUs (AMD EPYC).", "search for the precursor's poses on the layer with the learned potential PET-MAD and D3(BJ) (125 atoms): 847 s on 16 vCPUs (AMD EPYC).", "search for the precursor's reaction in the layer with the learned potential PET-MAD and D3(BJ), 2 runs (125 atoms): 1,879 to 2,010 s each on 16 vCPUs (AMD EPYC).", "r²SCAN+rVV10 relaxation of a molecule in the DFT code, with the learned potential PET-MAD choosing the steps, 3 runs (2 to 14 atoms): 15 to 58 s each on 8 vCPUs (AMD EPYC, Intel Xeon).", "r²SCAN+rVV10 single point of a molecule in the DFT code, with a search for lower electronic states, 3 runs (2 to 14 atoms): 16 to 98 s each on 8 vCPUs (AMD EPYC, Intel Xeon).", "r²SCAN+rVV10 relaxation, with the learned potential PET-MAD choosing the steps, 8 runs (111 to 125 atoms): 27 to 212 s each on 16 vCPUs (AMD EPYC, Intel Xeon).", "anneals by molecular dynamics, and relaxations with a learned potential, and not DFT, 3 runs (125 atoms): 125 to 156 s each on one shared H100.", "r²SCAN+rVV10 single point, with a search for lower electronic states, 7 runs (111 to 125 atoms): 50 to 161 s each on 16 vCPUs (AMD EPYC, Intel Xeon).", "r²SCAN+rVV10 held relaxation, with the learned potential PET-MAD choosing the steps, 2 runs (125 atoms): 42 to 67 s each on 16 vCPUs (AMD EPYC).", "r²SCAN+rVV10 search for a saddle in the DFT code, with the learned potential PET-MAD choosing the steps (125 atoms): 79 s on 16 vCPUs (AMD EPYC).", "rev-vdW-DF2 single point, with a search for lower electronic states (121 atoms): 70 s on 16 vCPUs (Intel Xeon).", "optB88-vdW single point, with a search for lower electronic states (121 atoms): 104 s on 16 vCPUs (Intel Xeon).", "HSE06-D3(BJ) single point, with a search for lower electronic states (121 atoms): 159 s on 16 vCPUs (AMD EPYC).", "ωB97M-V single point, with a search for lower electronic states (121 atoms): 813 s on 16 vCPUs (AMD EPYC).", "rev-vdW-DF2 single point of a molecule in the DFT code, with a search for lower electronic states, 3 runs (2 to 14 atoms): 15 to 82 s each on 8 vCPUs (AMD EPYC, Intel Xeon).", "optB88-vdW single point of a molecule in the DFT code, with a search for lower electronic states, 3 runs (2 to 14 atoms): 11 to 80 s each on 8 vCPUs (AMD EPYC, Intel Xeon).", "HSE06-D3(BJ) single point of a molecule in the DFT code, with a search for lower electronic states, 3 runs (2 to 14 atoms): 14 to 104 s each on 8 vCPUs (AMD EPYC, Intel Xeon).", "ωB97M-V single point of a molecule in the DFT code, with a search for lower electronic states, 3 runs (2 to 14 atoms): 35 to 215 s each on 8 vCPUs (AMD EPYC, Intel Xeon).", "rev-vdW-DF2 single points on 6 structures in the DFT code, with a search for lower electronic states (125 atoms): 214 s on 16 vCPUs (AMD EPYC).", "optB88-vdW single points on 6 structures in the DFT code, with a search for lower electronic states (125 atoms): 237 s on 16 vCPUs (AMD EPYC).", "HSE06-D3(BJ) single points on 6 structures in the DFT code, with a search for lower electronic states (125 atoms): 2,686 s on 16 vCPUs (Intel Xeon).", "ωB97M-V single points on 6 structures in the DFT code, with a search for lower electronic states (125 atoms): 2,598 s on 16 vCPUs (AMD EPYC).", "r²SCAN+rVV10 force constants by finite differences in the DFT code, 2 runs (121 to 125 atoms): 1,516 to 1,611 s each on 16 vCPUs (Intel Xeon).", "r²SCAN+rVV10 force constants by finite differences in the DFT code (4 atoms): 80 s on 8 vCPUs (AMD EPYC)."]}